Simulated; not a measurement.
{"formula": "C20H18F8I2N4O2", "space_group": "P-1", "property": "spin–orbit splittings at the band edges", "method": {"name": "r²SCAN with spin–orbit coupling", "program": "dft", "known_error": "In our tests on 11 semiconductors with no atom heavier than tellurium, r²SCAN's split-off energies were typically 5% under the measured ones (in Carrier and Wei, arXiv:cond-mat/0403409), while its gaps are usually too narrow, and its spin splittings have had only one test against measurement (Sakano et al., arXiv:1205.3005)."}, "notes": ["The bands, and so the gap, were made self-consistent with spin–orbit coupling, with no atom moved.", "The crystal has an inversion, which with time reversal keeps every level twofold, so no band's spins are split.", "Coordinates of k are in the reciprocal axes of the conventional cell.", "The remaining notes are on the crystal's structure and ground state.", "In a crystal of molecules, the gap in r²SCAN+rVV10 was typically 35 to 45% narrower than by G₀W₀ in our tests."], "values": {"r²SCAN_gap_without_the_coupling_eV": 3.74, "r²SCAN_gap_with_the_coupling_eV": 3.73, "valence_top_at": "Γ", "conduction_bottom_at": "zone-boundary point k = (0, 0.5, 0.5)", "valence_spin_splitting_meV": 0, "valence_spin_splitting_coefficient_α_eV_Å": 0, "conduction_spin_splitting_meV": 0, "conduction_spin_splitting_coefficient_α_eV_Å": 0}, "structure": {"cell": {"a": 4.893, "b": 10.611, "c": 11.957, "alpha": 69.65, "beta": 90.09, "gamma": 88.23}, "sites": [["C", "2i", 0.0224, 0.4613, 0.3469], ["C", "2i", 0.0265, 0.5615, 0.5195], ["C", "2i", 0.2217, 0, 0.8123], ["C", "2i", 0.276, 0.1755, 0.9031], ["C", "2i", 0.3672, 0.1087, 0.8179], ["C", "2i", 0.3588, 0.9092, 0.342], ["C", "2i", 0.4055, 0.3192, 0.0148], ["C", "2i", 0.4188, 0.8454, 0.2611], ["C", "2i", 0.4602, 0.5453, 0.035], ["C", "2i", 0.4867, 0.983, 0.6597], ["H", "2i", 0.0559, 0.9613, 0.8736], ["H", "2i", 0.1835, 0.3322, 0.0148], ["H", "2i", 0.1957, 0.8761, 0.4056], ["H", "2i", 0.2372, 0.5609, 0.0325], ["H", "2i", 0.3034, 0.7602, 0.2604], ["H", "2i", 0.331, 0.7788, 0.0729], ["H", "2i", 0.4806, 0.5031, 0.8712], ["H", "2i", 0.4711, 0.0713, 0.4007], ["H", "2i", 0.4721, 0.267, 0.1074], ["O", "2i", 0.0322, 0.1746, 0.9314], ["N", "2i", 0.2811, 0.9382, 0.7352], ["N", "2i", 0.4686, 0.2364, 0.9433], ["I", "2i", 0.0753, 0.7181, 0.6947], ["F", "2i", 0.1396, 0.3348, 0.5458], ["F", "2i", 0.1384, 0.4341, 0.7205], ["F", "2i", 0.2842, 0.4944, 0.3206], ["F", "2i", 0.2884, 0.596, 0.4951]], "relaxed_in": "r²SCAN+rVV10", "starting_structure": "a measured one from the Crystallography Open Database"}, "ground_state": {"method": "r²SCAN+rVV10", "program": "dft", "energy_above_hull_meV_per_atom": 309, "magnetic_order": "none"}, "notes_on_the_results": {"notes": ["Without the coupling, neither edge is a threefold level that lies clear of the other bands, so no split-off energy is given."]}, "run_times": {"this_property": ["r²SCAN single point, 2 runs (54 atoms): 12 s (16 k-points) and 12 s (72 k-points) on 16 vCPUs.", "r²SCAN single point with band energies, 2 runs (54 atoms, 16 k-points): 22 s (bands at 38 k-points) and 40 s (bands at 79 k-points) on 16 vCPUs (Intel Xeon).", "r²SCAN+SOC single point with band energies (54 atoms, 16 k-points, with a search for the band edges over many further k-points): 43 s on 16 vCPUs (Intel Xeon).", "Together these used 34 vCPU-minutes."]}}